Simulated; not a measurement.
{"formula": "Mn2GeS4", "space_group": "Pnma", "property": "surface energy and band edges", "of": {"face": "(0 1 0)", "termination": "half a plane of Mn, with S at 0.12 Å beneath it as cut"}, "method": {"name": "r²SCAN on a slab, with HSE06 for the band edges that are marked so", "program": "dft", "known_error": "Magnets with a gap are untested, and on ten faces of other crystals ionisation energies were on average 0.8 eV too low in r²SCAN and 0.4 eV off in HSE06, and up to 1.7 and 1.1 too low."}, "notes": ["The slab was started in the crystal's magnetic order, and no other was tried at the face.", "The band edges are the crystal's own, and leave out the face's states in the gap.", "The moments are sizes, for each element's outermost atoms, however deep those lie. Each is within a sphere whose radius is about 0.4 of its atom's shortest bond, so a change in that bond at the face changes the value by that alone.", "The cut leaves half of one plane on each side, and a face that ends in a whole plane can have very different values.", "The cut breaks 13.1 Mn–S (2.57 to 2.61 Å) bonds per nm², for the two new faces together.", "The slab's atoms weren't shaken in DFT, so any distortion that orders the orbitals at the face may have been missed. In our tests with a U on six faces whose ions have a choice of orbitals, shaking lowered two surface energies, by 12 and 23%.", "The slab is bare and stoichiometric. A learned potential (PET-OMat) chose its cut and starting positions, from which r²SCAN relaxed it, with its middle held. A reconstruction may have been missed.", "The remaining notes are on the crystal's structure and ground state.", "r²SCAN can choose the wrong magnetic order, or give one to a crystal that really has none."], "caution": "The crystal's structure or ground state is in some doubt; see the notes after the results.", "structure": {"cell": {"a": 12.717, "b": 7.403, "c": 6.021}, "sites": [["Mn", "4a", 0, 0, 0], ["Mn", "4c", 0.2713, 0.25, -0.0067], ["Ge", "4c", 0.0895, 0.25, 0.4146], ["S", "4c", 0.0927, 0.25, 0.7789], ["S", "4c", 0.4298, 0.25, 0.2426], ["S", "8d", 0.1677, 0.0157, 0.2495]], "relaxed_in": "r²SCAN", "starting_structure": "a measured one from the Crystallography Open Database", "slab": {"atoms": 84, "thickness_A": 22.2, "surface_cell": {"a": 6.02, "b": 12.72, "gamma": 90.0}}}, "values": {"surface_energy_J_per_m2": 0.65, "ionisation_energy_eV": 5.04, "electron_affinity_eV": 3.92, "ionisation_energy_hse06_eV": 5.64, "electron_affinity_hse06_eV": 3.47, "gap_at_face_eV": 0.69, "filled_surface_states_above_valence_top_eV": 0.17, "empty_surface_states_below_conduction_bottom_eV": 0.26, "tensile_surface_stress_averaged_over_directions_N_per_m": -0.2, "outer_atoms_move_out_from_slab_middle_A": {"Mn": -0.3}, "moment_within_spheres_of_topmost_atoms_μB": {"Mn": 4.15}, "their_moment_within_spheres_in_the_crystal_μB": {"Mn": 4.34}}, "ground_state": {"method": "r²SCAN", "program": "dft", "energy_above_hull_meV_per_atom": 0, "magnetic_order": "antiferromagnetic"}, "notes_on_the_results": {"notes": ["Another cut of this face gives 0.71 J/m², as the mean of its two sides.", "The remaining notes are on the crystal's structure and ground state.", "The crystal's relaxation moved far from the starting structure.", "An atom of Mn has a shortest bond of 2.51 Å, against 2.28 in the starting structure. So it may have ended in a higher spin state than the real crystal's, and then the structure, moments and gap aren't the real one's.", "Without a U, the gap in r²SCAN of a compound with moments on an open d shell can be several times too narrow."]}, "run_times": {"this_property": ["The learned potential PET-OMat, first guess at the structure, which DFT may not use (28 atoms): 11 s on 4 vCPUs (AMD EPYC).", "The learned potential PET-OMat, screening and relaxations of candidate slabs, 4 runs: from 76 s (at most 96 atoms, 1 face) to 7.1 min (at most 96 atoms, 12 faces) on 16 vCPUs (AMD EPYC), summing to 12 min.", "r²SCAN relaxation in a fixed cell, 10 runs (spin-polarised, cell with vacuum): from 34 s (28 atoms, 9 k-points, 6 steps) to 4.5 min (84 atoms, 8 k-points, 8 steps) on 16 vCPUs (AMD EPYC), summing to 24 min.", "r²SCAN single point, 19 runs (spin-polarised): from 14 s (28 atoms, 24 k-points) to 3.7 min (84 atoms, 15 k-points, cell with vacuum) on 16 vCPUs (AMD EPYC), summing to 26 min.", "r²SCAN single point (28 atoms, 4 k-points, spin-polarised, cell with vacuum): 33 s on 4 vCPUs (AMD EPYC).", "r²SCAN single point with band energies, 6 runs (spin-polarised): from 12 s (28 atoms, 18 k-points, bands at 1 k-point) to 5.8 min (84 atoms, 15 k-points, bands at 17 k-points, cell with vacuum) on 16 vCPUs (AMD EPYC), summing to 24 min.", "HSE06 single point with band energies (28 atoms, 18 k-points, bands at 3 k-points, spin-polarised): 47 s on 32 vCPUs (AMD EPYC).", "HSE06 single point, 5 runs (spin-polarised, cell with vacuum): from 58 s (28 atoms, 4 k-points) to 12 min (56 atoms, 6 k-points) on 16 vCPUs (AMD EPYC), summing to 36 min.", "Together these used 33 vCPU-hours.", "These runs were for 5 cuts of its faces together."]}}